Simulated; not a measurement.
{"step": "Hf–O + H₂O → Hf–OH + H–O, on a path that also includes another move of the atoms", "site": "one of the stack's own Hf–O bonds", "place": "0.9 Å into the amorphous HfO₂ from interface 1, amorphous HfO₂ under amorphous SiO₂", "stack": "amorphous HfO₂ on amorphous SiO₂ (model 2)", "model": "The clean cell has 225 atoms and is 11.0 × 11.0 Å in the plane. It repeats 12 Å of amorphous HfO₂ and 13 Å of amorphous SiO₂, with no vacuum. The periodic stack has 12 Å of amorphous HfO₂ and 13 Å of amorphous SiO₂, with two abrupt interfaces and no hydrogen. Both glasses were melted and quenched together, with walls to keep their cations from mixing, on the learned potential NEP89, and then annealed on the learned potential PET-MAD, while a restraint kept the layers from polarising along the normal. This one was chosen from 12 that r²SCAN relaxed, by their energies, gaps, built-in fields and odd coordinations. r²SCAN aged it by keeping whichever of 630 local disturbances lowered it, and relaxed its atoms and its period at a fixed area. It is one model of many possible local structures.", "method": "Plane-wave PAW DFT in our DFT code, with waves that fade out about a cutoff of 510 eV and end at 561, the one k-point (¼, ¼, ¼) and 0.01 eV of Gaussian smearing. A model of springs sketched routes for this step, with its possible partners and the sides from which they meet. PET-MAD and another learned potential followed those, and proposed 2 routes. The meta-GGA r²SCAN took a single point at each one's top, and relaxed the ends of each, with all atoms free in a fixed lattice. It ran a climbing-image nudged elastic band of five inner images on 1 of them. The screened hybrid HSE06 then relaxed that route's ends and band again. The values in the double range-separated hybrid HISS are single points on HSE06's structures. The values in r²SCAN+rVV10 and the GGA RPBE are single points on r²SCAN's structures. The periodic images of each stage's fitted dipole are removed by this study's own model of layered dielectrics. Every functional's start, top and end were solved with a search for lower electronic states. This is one step at one site of one model, and another mechanism can be lower. The energies have no vibrations, tunnelling or temperature.", "known_errors": "Against 10 measured activation energies of H₂'s reaction with dangling bonds and of the H's loss, with zero-point terms, HSE06 was 0.35 eV off on average (16% of their size). That missed our marks, but beat predicting no change between like cases. The others' mean misses were: HISS 0.36 eV (17%), r²SCAN 0.39 eV (18%). At the Si and Ge of a channel, its barriers counted from H₂ in the gas were on average 0.33 eV too low (21%), and its energies to free an H atom 0.48 eV too high (18%). Some of the measured barriers count from H₂ dissolved in the oxide, which could move that first error by 0.1 eV (6%) either way. Those are all in Si, SiGe, SiC or SiO₂, and no other material's, passivant's or step's energy was checked. In 162 cases drawn at random, a wider search from another seed found a top over 0.1 eV lower in r²SCAN for 11, by up to 1.05 eV (65% of its barrier). In 124 cases, VASP's r²SCAN barrier on the same structures differed by 0.01 eV on average (0.9%).", "notes": ["In HSE06 and r²SCAN the step between the relaxed ends differs from its name, as Si146–O226 also forms.", "In HSE06 the program warned that an end may lie above its minimum, which would make the barrier from it too low.", "The two paths differ in whether Hf5–O156 changes, so some of the functionals' spread may come from that."], "conventions": "The reaction energy is the end's less the start's. Each is this route's own local minimum, with the reactants or the products side by side, and their lowest form can lie well under it. Atoms keep their numbers in the clean stack, but for added ones and the site's own H, which follow those, and z runs across the layers. Each near atom is given in one periodic image, so a bond may cross the cell's edge. An IAO charge is an atom's charge in our DFT code's intrinsic atomic orbitals.", "bonds_in_HSE06": {"broken": ["Hf5–O156", "Hf7–O52", "Hf30–O211", "O226–H228"], "formed": ["Hf7–O226", "Hf30–O226", "Si146–O226", "O211–H228"]}, "reaction_energy_eV": {"HSE06": -0.15, "HISS": -0.21, "r²SCAN": -0.15, "r²SCAN+rVV10": -0.2, "RPBE": 0.27}, "paths": {"HSE06": {"distance_along_it_angstrom": [0.0, 2.76, 6.56, 10.12, 13.67, 16.6, 19.58], "uncorrected_energy_eV": [0.0, 0.02, 0.9, 2.47, 1.27, 1.05, -0.15], "lengths_angstrom": {"Hf5–O156": [2.48, 2.5, 2.63, 2.89, 3.17, 3.09, 2.88], "Hf7–O52": [2.52, 2.6, 3.51, 3.44, 3.17, 2.87, 2.92], "Hf7–O226": [6.02, 5.47, 5.23, 3.77, 3.17, 3.03, 2.58], "Hf30–O211": [2.62, 2.66, 2.65, 2.72, 3.54, 3.54, 4.48], "Hf30–O226": [7.89, 6.92, 5.35, 3.66, 2.23, 2.13, 2.33], "Si146–O226": [6.5, 5.82, 5.12, 3.85, 3.14, 3.31, 1.79], "O211–H228": [5.87, 6.05, 4.1, 2.67, 1.47, 0.98, 0.99], "O226–H228": [0.96, 0.96, 0.97, 1.01, 1.01, 2.78, 3.2]}}, "r²SCAN": {"distance_along_it_angstrom": [0.0, 3.27, 6.54, 10.0, 13.23, 16.59, 19.91], "uncorrected_energy_eV": [0.0, 0.11, 0.95, 2.51, 1.27, 1.19, -0.15], "lengths_angstrom": {"Hf7–O52": [2.5, 2.6, 3.45, 3.41, 3.17, 2.83, 2.91], "Hf7–O226": [6.0, 5.4, 5.13, 3.75, 3.22, 2.98, 2.56], "Hf30–O211": [2.6, 2.65, 2.67, 2.73, 3.49, 3.54, 4.52], "Hf30–O226": [7.87, 6.61, 5.29, 3.64, 2.26, 2.13, 2.35], "Si146–O226": [6.49, 5.65, 5.07, 3.83, 3.25, 3.28, 1.79], "O211–H228": [5.89, 5.77, 3.97, 2.63, 1.72, 0.98, 0.99], "O226–H228": [0.96, 0.96, 0.98, 1.02, 0.97, 2.38, 3.21]}}}, "hydrogen's_vibrations_in_r²SCAN": {"moving_atoms_with_all_others_held": ["H228"], "harmonic_modes_per_cm": {"start": [296, 1173, 3668], "top": [846, 1486, 2561], "end": [773, 1277, 3102]}, "note": "The top's unstable mode needs atoms that are held here, so it isn't among these, and the top's zero-point term keeps a mode too many.", "zero_point_energy_to_add_eV": {"barrier": {"H": -0.015, "D": -0.011}, "reverse_barrier": {"H": -0.016, "D": -0.011}, "reaction_energy": {"H": 0.001, "D": 0.001}}}, "electrons_in_HSE06": {"gap of amorphous HfO₂, eV": 5.55, "start": {"iao_charges": {"O226": -0.79, "H227": 0.39, "H228": 0.39, "Hf30": 1.62, "O211": -0.92}, "localised orbitals over the valence edge of amorphous HfO₂": [{"eV": 0.08, "spin": "both", "filling": 1.0, "largest_shares": {"O226": 0.64}}]}, "top": {"iao_charges": {"O226": -0.65, "H227": 0.38, "H228": 0.39, "Hf30": 1.63, "O211": -0.93}}, "end": {"iao_charges": {"O226": -0.77, "H227": 0.39, "H228": 0.38, "Hf30": 1.61, "O211": -0.77}}}, "ends_in_HSE06": {"start": [{"atom": "O226", "bonds_angstrom": {"H227": 0.958, "H228": 0.961}, "bond_angles_degrees": [104.4]}, {"atom": "H227", "bonds_angstrom": {"O226": 0.958}}, {"atom": "H228", "bonds_angstrom": {"O226": 0.961}}, {"atom": "Hf30", "bonds_angstrom": {"O161": 2.041, "O118": 2.075, "O215": 2.116, "O169": 2.119, "O82": 2.152, "O78": 2.251, "O211": 2.624}}, {"atom": "O211", "bonds_angstrom": {"Si146": 1.601, "Hf7": 2.223, "Hf30": 2.624}, "bond_angles_degrees": [91.5, 126.6, 139.2]}], "end": [{"atom": "O226", "bonds_angstrom": {"H227": 0.972, "Si146": 1.787, "Hf30": 2.327, "Hf7": 2.575}, "bond_angles_degrees": [88.3, 98.6, 103.9, 110.5, 111.0, 142.4]}, {"atom": "H227", "bonds_angstrom": {"O226": 0.972}}, {"atom": "H228", "bonds_angstrom": {"O211": 0.988}}, {"atom": "Hf30", "bonds_angstrom": {"O161": 2.036, "O118": 2.103, "O215": 2.105, "O169": 2.127, "O78": 2.183, "O82": 2.264, "O226": 2.327}}, {"atom": "O211", "bonds_angstrom": {"H228": 0.988, "Si146": 1.751, "Hf7": 2.181}, "bond_angles_degrees": [110.2, 114.0, 116.3]}]}, "near_atoms_in_HSE06_angstrom": {"start": {"H228": [2.17, 1.55, 2.06], "O226": [2.0, 1.22, 2.94], "O52": [-1.1, 1.34, 0.68], "H227": [2.82, 1.37, 3.42], "O87": [-0.29, -1.16, 0.74], "Si144": [-1.2, -0.08, 1.49], "O164": [0.06, 0.94, -1.83], "Si151": [0.22, -2.39, -0.18], "O211": [-2.43, -0.2, -1.15], "O110": [1.32, 2.4, 0.21], "O203": [3.33, 0.43, -0.26], "O91": [-2.77, -0.49, 1.43], "Hf7": [-1.79, 1.86, -1.69], "O82": [-1.03, -3.19, -0.86], "Si146": [-3.48, -0.61, -0.02], "O118": [-0.88, -2.03, -3.31], "Hf30": [-2.57, -2.59, -2.24], "O200": [-1.7, 1.02, -3.59], "O78": [-3.77, -2.22, -0.38], "Si139": [4.76, 0.92, 0.31], "O168": [-3.76, 1.81, -2.31], "O212": [-4.96, -0.04, -0.08], "O169": [-3.59, -1.16, -3.43], "O109": [4.78, 0.91, 1.94], "O60": [-4.02, 2.24, 2.66], "O213": [5.15, 2.35, -0.26], "O215": [-2.17, -4.56, -2.9], "O161": [-4.37, -3.43, -2.7], "O97": [3.82, -0.67, 4.7], "O77": [3.71, 3.95, 3.24], "Hf10": [5.42, 2.91, -2.14], "O156": [-3.03, 2.89, -5.03], "O171": [4.94, 1.96, 4.31], "Hf5": [-1.93, 5.0, -4.33]}, "top, those over 0.1 Å from the start": {"H228": [0.0, 0.0, 0.0], "O226": [0.25, -0.8, -0.57], "O52": [-0.45, 0.79, 1.1], "H227": [0.97, -0.7, -1.22], "O87": [-0.77, -1.75, 1.3], "Si144": [-1.32, -0.37, 1.86], "O164": [0.0, 1.29, -1.93], "Si151": [0.15, -2.45, 0.01], "O211": [-2.45, 0.05, -1.07], "O110": [1.27, 2.52, 0.21], "O203": [3.21, 0.45, -0.3], "O91": [-2.9, -0.23, 1.5], "Hf7": [-1.89, 2.07, -1.76], "Si146": [-3.53, -0.4, 0.03], "O118": [-0.85, -1.92, -3.26], "Hf30": [-2.6, -2.4, -2.22], "O200": [-1.74, 1.13, -3.66], "O78": [-3.76, -2.03, -0.34], "Si139": [4.61, 0.96, 0.31], "O168": [-3.85, 1.91, -2.4], "O212": [-5.03, 0.11, -0.08], "O169": [-3.57, -1.03, -3.45], "O109": [4.61, 0.9, 1.93], "O60": [-4.18, 2.21, 2.59], "O213": [4.92, 2.42, -0.29], "O215": [-2.2, -4.36, -2.88], "O161": [-4.39, -3.27, -2.64], "O97": [3.86, -0.72, 4.85], "Hf10": [5.32, 2.95, -2.16], "O156": [-3.09, 2.79, -5.15], "Hf5": [-1.77, 5.2, -4.26]}, "end, those over 0.1 Å from the start": {"H228": [-4.09, 1.85, -0.11], "O226": [-2.19, -0.48, -1.22], "O52": [-0.79, 1.21, 0.82], "H227": [-1.31, -0.46, -0.82], "O87": [-0.27, -1.25, 0.78], "Si144": [-1.1, -0.15, 1.61], "O164": [-0.04, 0.98, -1.83], "Si151": [0.27, -2.47, -0.14], "O211": [-3.22, 1.38, -0.13], "O110": [1.39, 2.53, 0.12], "O91": [-2.66, -0.55, 1.44], "Hf7": [-1.91, 2.03, -1.75], "O82": [-0.98, -3.28, -0.83], "Si146": [-3.46, -0.35, 0.03], "O78": [-3.74, -2.08, -0.42], "Si139": [4.68, 0.84, 0.32], "O168": [-3.83, 1.87, -2.5], "O212": [-5.1, -0.25, 0.09], "O109": [4.61, 0.96, 1.94], "O60": [-4.13, 2.22, 2.59], "O213": [5.27, 2.19, -0.33], "O215": [-2.2, -4.51, -2.81], "O97": [3.91, -0.73, 4.78], "Hf10": [5.33, 2.94, -2.21], "O156": [-3.16, 2.75, -5.17], "Hf5": [-1.84, 5.14, -4.28]}}, "run_times": ["r²SCAN relaxation in our DFT code (225 atoms): 92 s on 16 vCPUs (AMD EPYC).", "r²SCAN single point with a search for lower states in our DFT code, 4 runs (225 to 228 atoms): 206 to 370 s each on 16 vCPUs (AMD EPYC).", "sketches of the reaction's routes from a model of springs: 3 s on 2 vCPUs (Intel Xeon).", "searches for saddles and their ends with a learned potential, and not DFT (228 atoms): 81 s on one shared H100.", "r²SCAN single point in our DFT code, 2 runs (228 atoms): 59 to 332 s each on 16 vCPUs (Intel Xeon).", "r²SCAN relaxation of a reaction's end in our DFT code, 4 runs (228 atoms): 116 to 358 s each on 16 vCPUs (AMD EPYC, Intel Xeon).", "search of the reaction's routes with the learned potential PET-MAD (228 atoms): 951 s on 16 vCPUs (AMD EPYC).", "r²SCAN elastic band in our DFT code (228 atoms): 1,842 s on 16 vCPUs (Intel Xeon 6975P-C).", "HSE06 relaxation in our DFT code (225 atoms): 489 s on 16 vCPUs (AMD EPYC).", "HSE06 single point with a search for lower states in our DFT code (225 atoms): 54 s on one H200.", "HSE06 relaxation of a reaction's end in our DFT code (228 atoms): 1,421 s on 16 vCPUs (AMD EPYC 9755).", "HSE06 relaxation of a reaction's end in our DFT code (228 atoms): 20 s on one H100.", "HSE06 elastic band in our DFT code (228 atoms): 8,234 s on 32 vCPUs (Intel Xeon).", "HSE06 single point with a search for lower states in our DFT code, 3 runs (228 atoms): 1,147 to 1,412 s each on 32 vCPUs (AMD EPYC).", "HISS single point with a search for lower states in our DFT code, 3 runs (228 atoms): 1,146 to 1,329 s each on 32 vCPUs (AMD EPYC, Intel Xeon).", "HISS single point with a search for lower states in our DFT code (225 atoms): 68 s on one H200.", "RPBE single point with a search for lower states in our DFT code, 4 runs (225 to 228 atoms): 133 to 197 s each on 16 vCPUs (AMD EPYC, Intel Xeon).", "r²SCAN+rVV10 single point with a search for lower states in our DFT code, 4 runs (225 to 228 atoms): 165 to 232 s each on 16 vCPUs (AMD EPYC).", "r²SCAN displacements of hydrogen in our DFT code, 3 runs (228 atoms): 202 to 577 s each on 16 vCPUs (AMD EPYC, Intel Xeon)."]}